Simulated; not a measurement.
{"formula": "SnVS3", "space_group": "Pnma", "property": "phonon spectrum", "method": {"name": "harmonic phonons by finite displacements in r²SCAN+rVV10", "program": "The DFT code for the forces and phonopy 4.13 for the interpolation, with our own scripts for the force constants and sums", "known_error": "In our tests on crystals that r²SCAN makes magnetic metals, the highest optical frequency at Γ, without any longitudinal shift, was typically 4% from the measured one and at worst 19% (12 crystals), but it gave a stable ferromagnet (hcp Co) a large imaginary mode in two programs."}, "notes": ["The force constants are from frozen waves at 8 distinct wavevectors, on a superlattice that is at least 7 Å across. The softest waves were calculated again with more k-points.", "The electrons are smeared by 0.15 eV, which weakens any anomaly that comes from the Fermi surface.", "The sums over the modes are given whether or not the crystal survives to each temperature, and leave out anharmonicity, thermal expansion, the electrons' part and the spins' part.", "The k-points can move a metal's low modes far: in our tests a denser mesh raised one by half in one metal, and made a large imaginary one real in another.", "The spectrum is that of this magnetic state, and weak moments that the real metal lacks could hide an instability.", "An instability that the Fermi surface causes between the calculated wavevectors could be missed, as could a weak one to a uniform strain.", "The Debye temperature is that of a Debye spectrum with the same mean frequency, and can lie far from the usual one, which rests on the sound waves.", "Wavevectors q are in the reciprocal axes of the conventional cell.", "The values leave out spin–orbit coupling.", "The remaining notes are on the crystal's structure and ground state.", "Without a U, r²SCAN+rVV10 can turn an insulating sulfide or selenide with moments into a metal, as r²SCAN did GaV₄S₈ in our tests, though most such metals had no gap in HSE06 either.", "r²SCAN+rVV10 can give a metal moments that are too large, or that the real one lacks, and can choose the wrong order."], "caution": "Some of these results are doubtful; see the notes after them.", "values": {"has_imaginary_modes": false, "highest_frequency_cm-1": 373, "optical_frequencies_at_gamma_cm-1": [29, 37, 48, 48, 49, 49, 52, 63, 68, 73, 73, 82, 93, 93, 96, 109, 119, 129, 141, 179, 181, 192, 196, 209, 210, 219, 229, 229, 231, 231, 231, 244, 244, 244, 244, 248, 254, 256, 259, 263, 263, 263, 264, 264, 267, 276, 276, 279, 279, 282, 290, 295, 302, 362, 362, 363, 373], "frequencies_at_zone_boundary_cm-1": {"q = (0, 0, 1/2)": [22, 22, 24, 24, 37, 37, 49, 49, 51, 51, 67, 67, 73, 73, 80, 80, 94, 94, 116, 116, 135, 135, 180, 180, 194, 194, 209, 209, 226, 226, 229, 229, 231, 231, 244, 244, 244, 244, 251, 251, 257, 257, 263, 263, 264, 264, 266, 266, 277, 277, 279, 279, 285, 285, 299, 299, 362, 362, 369, 369], "q = (1/2, 0, 0)": [32, 32, 38, 38, 40, 40, 51, 51, 52, 52, 71, 71, 74, 74, 82, 82, 89, 89, 117, 117, 130, 130, 189, 189, 197, 197, 204, 204, 214, 214, 224, 224, 239, 239, 244, 244, 246, 246, 248, 248, 254, 254, 260, 260, 263, 263, 267, 267, 276, 276, 283, 283, 293, 293, 295, 295, 360, 360, 371, 371], "q = (1/2, 0, 1/2)": [33, 33, 35, 35, 40, 40, 51, 51, 51, 51, 72, 72, 74, 74, 84, 84, 89, 89, 116, 116, 131, 131, 189, 189, 198, 198, 203, 203, 214, 214, 223, 223, 239, 239, 244, 244, 245, 245, 248, 248, 253, 253, 260, 260, 263, 263, 267, 267, 276, 276, 282, 282, 293, 293, 295, 295, 361, 361, 370, 370], "q = (0, 1/2, 0)": [43, 43, 46, 46, 61, 61, 68, 68, 96, 96, 100, 100, 126, 126, 132, 132, 136, 136, 139, 139, 157, 157, 160, 160, 194, 194, 211, 211, 220, 220, 220, 220, 227, 227, 229, 229, 234, 234, 235, 235, 259, 259, 267, 267, 271, 271, 273, 273, 284, 284, 284, 284, 297, 297, 302, 302, 360, 360, 362, 362], "q = (0, 1/2, 1/2)": [44, 44, 45, 45, 61, 61, 67, 67, 96, 96, 99, 99, 117, 117, 132, 132, 136, 136, 145, 145, 158, 158, 160, 160, 200, 200, 206, 206, 219, 219, 222, 222, 226, 226, 229, 229, 234, 234, 234, 234, 260, 260, 266, 266, 271, 271, 272, 272, 284, 284, 285, 285, 298, 298, 301, 301, 360, 360, 361, 361], "q = (1/2, 1/2, 0)": [46, 46, 46, 46, 65, 65, 65, 65, 99, 99, 99, 99, 130, 130, 130, 130, 137, 137, 137, 137, 157, 157, 157, 157, 202, 202, 202, 202, 212, 212, 212, 212, 230, 230, 230, 230, 251, 251, 251, 251, 257, 257, 257, 257, 275, 275, 275, 275, 282, 282, 282, 282, 299, 299, 299, 299, 361, 361, 361, 361], "q = (1/2, 1/2, 1/2)": [46, 46, 46, 46, 65, 65, 65, 65, 100, 100, 100, 100, 130, 130, 130, 130, 137, 137, 137, 137, 157, 157, 157, 157, 202, 202, 202, 202, 213, 213, 213, 213, 230, 230, 230, 230, 252, 252, 252, 252, 257, 257, 257, 257, 276, 276, 276, 276, 282, 282, 282, 282, 298, 298, 298, 298, 361, 361, 361, 361]}, "dispersion_cm-1": {"(ζ, 0, 0)": {"ζ = 0": [0, 0, 0, 29, 37, 48, 48, 49, 49, 52, 63, 68, 73, 73, 82, 93, 93, 96, 109, 119, 129, 141, 179, 181, 192, 196, 209, 210, 219, 229, 229, 231, 231, 231, 244, 244, 244, 244, 248, 254, 256, 259, 263, 263, 263, 264, 264, 267, 276, 276, 279, 279, 282, 290, 295, 302, 362, 362, 363, 373], "ζ = 1/4*": [18, 26, 30, 31, 40, 41, 49, 49, 52, 54, 65, 69, 73, 74, 81, 90, 91, 94, 112, 116, 131, 137, 184, 187, 190, 193, 211, 213, 218, 218, 220, 228, 235, 237, 244, 244, 245, 245, 248, 252, 256, 257, 261, 261, 261, 265, 266, 266, 275, 275, 282, 283, 285, 292, 295, 300, 361, 361, 366, 373], "ζ = 1/2": [32, 32, 38, 38, 40, 40, 51, 51, 52, 52, 71, 71, 74, 74, 82, 82, 89, 89, 117, 117, 130, 130, 189, 189, 197, 197, 204, 204, 214, 214, 224, 224, 239, 239, 244, 244, 246, 246, 248, 248, 254, 254, 260, 260, 263, 263, 267, 267, 276, 276, 283, 283, 293, 293, 295, 295, 360, 360, 371, 371]}, "(0, ζ, 0)": {"ζ = 0": [0, 0, 0, 29, 37, 48, 48, 49, 49, 52, 63, 68, 73, 73, 82, 93, 93, 96, 109, 119, 129, 141, 179, 181, 192, 196, 209, 210, 219, 229, 229, 231, 231, 231, 244, 244, 244, 244, 248, 254, 256, 259, 263, 263, 263, 264, 264, 267, 276, 276, 279, 279, 282, 290, 295, 302, 362, 362, 363, 373], "ζ = 1/4*": [23, 35, 38, 41, 44, 50, 63, 65, 87, 92, 92, 93, 95, 113, 117, 119, 130, 132, 133, 138, 146, 146, 176, 177, 195, 196, 198, 201, 205, 216, 219, 219, 233, 234, 235, 237, 245, 246, 246, 250, 256, 257, 262, 263, 269, 271, 272, 276, 277, 278, 281, 282, 289, 289, 292, 292, 359, 359, 360, 367], "ζ = 1/2": [43, 43, 46, 46, 61, 61, 68, 68, 96, 96, 100, 100, 126, 126, 132, 132, 136, 136, 139, 139, 157, 157, 160, 160, 194, 194, 211, 211, 220, 220, 220, 220, 227, 227, 229, 229, 234, 234, 235, 235, 259, 259, 267, 267, 271, 271, 273, 273, 284, 284, 284, 284, 297, 297, 302, 302, 360, 360, 362, 362]}, "(0, 0, ζ)": {"ζ = 0": [0, 0, 0, 29, 37, 48, 48, 49, 49, 52, 63, 68, 73, 73, 82, 93, 93, 96, 109, 119, 129, 141, 179, 181, 192, 196, 209, 210, 219, 229, 229, 231, 231, 231, 244, 244, 244, 244, 248, 254, 256, 259, 263, 263, 263, 264, 264, 267, 276, 276, 279, 279, 282, 290, 295, 302, 362, 362, 363, 373], "ζ = 1/4*": [12, 13, 22, 27, 33, 44, 48, 50, 50, 52, 61, 73, 73, 73, 79, 87, 93, 95, 112, 118, 131, 139, 179, 181, 192, 195, 209, 210, 221, 229, 229, 230, 231, 231, 244, 244, 244, 244, 249, 253, 256, 258, 263, 263, 264, 264, 265, 266, 276, 277, 277, 281, 282, 288, 297, 301, 362, 362, 365, 372], "ζ = 1/2": [22, 22, 24, 24, 37, 37, 49, 49, 51, 51, 67, 67, 73, 73, 80, 80, 94, 94, 116, 116, 135, 135, 180, 180, 194, 194, 209, 209, 226, 226, 229, 229, 231, 231, 244, 244, 244, 244, 251, 251, 257, 257, 263, 263, 264, 264, 266, 266, 277, 277, 279, 279, 285, 285, 299, 299, 362, 362, 369, 369]}}, "density_of_states": {"bin_width_cm-1": 20, "percent_of_modes": [0, 4, 6, 6, 6, 5, 6, 4, 1, 5, 8, 9, 10, 13, 10, 0, 0, 2, 4]}, "mean_frequency_cm-1": 196, "mean_frequency_by_element_cm-1": {"Sn": 88, "V": 181, "S": 236}, "debye_temperature_of_the_mean_frequency_K": 375, "widest_gap_cm-1": 56, "branch_groups": [{"branches": 56, "range_cm-1": [0, 302], "kinetic_energy_percent": {"S": 59, "Sn": 21, "V": 19}}, {"branches": 4, "range_cm-1": [358, 373], "kinetic_energy_percent": {"S": 71, "V": 29}}], "zero_point_energy_meV_per_atom": 36.4, "vibrational_free_energy_meV_per_atom": {"50 K": 36, "100 K": 32, "200 K": 14, "298 K": -14, "600 K": -143, "1000 K": -372}, "vibrational_entropy_J_per_K_mol_atoms": {"50 K": 4.2, "100 K": 11.0, "200 K": 23.1, "298 K": 31.8, "600 K": 48.5, "1000 K": 61.0}, "isochoric_heat_capacity_J_per_K_mol_atoms": {"50 K": 6.3, "100 K": 13.7, "200 K": 20.7, "298 K": 22.9, "600 K": 24.4, "1000 K": 24.7}, "isochoric_specific_heat_at_298_K_J_per_g_K": 0.43, "mean_on_site_force_constant_N_per_m": {"Sn": 87, "V": 121, "S": 115}, "rms_displacement_along_one_axis_at_298_K_Å": null, "rms_displacement_along_one_axis_at_0_K_Å": null, "rms_displacement_by_axis_at_298_K_Å": null}, "structure": {"cell": {"a": 8.552, "b": 3.621, "c": 13.01}, "sites": [["Sn", "4c", 0.0292, 0.25, 0.1599], ["V", "4c", 0.1471, 0.25, 0.5366], ["S", "4c", 0.0045, 0.25, 0.3885], ["S", "4c", 0.1812, 0.25, 0.9832], ["S", "4c", 0.2728, 0.25, 0.7055]], "relaxed_in": "r²SCAN+rVV10", "starting_structure": "a calculated one from the Alexandria database"}, "ground_state": {"method": "r²SCAN+rVV10", "program": "dft", "energy_above_hull_meV_per_atom": 92, "magnetic_order": "ferromagnetic"}, "notes_on_the_results": {"notes": ["No mode is imaginary at the wavevectors that were calculated. Between them the interpolation dips to 8i cm⁻¹ in a few modes, which is probably its own error.", "The zone's boundary is listed only where a wave doubles the cell. The softest mode there has 49% of its kinetic energy on Sn, 34% on S and 18% on V, and moves the atoms mostly along a.", "The displacements are unsettled and may be far off, and the sums at 50 to 200 K are less sure than the rest, since they rest on the longest waves, which the interpolation makes too soft.", "The forces are those of its calculated ferromagnetic order at 0 K.", "The dispersion's lines are in the reciprocal axes of the conventional cell, and run from Γ up to the wave that doubles the primitive cell. A point with * is interpolated, which is least sure for the lowest branches, and can make a real mode imaginary. On a superlattice under 10 Å across, a low mode with * can be off by half or more, as one was in our test of HfVGe. Here the interpolation may well make the lowest modes too soft."]}, "run_times": {"this_property": ["r²SCAN+rVV10 single point, 94 runs (spin-polarised): from 13 s (20 atoms, 128 k-points) to 8.7 min (40 atoms, 128 k-points) on 16 vCPUs, summing to 4.2 h.", "phonopy, phonon spectrum and thermal properties from given force constants (20 atoms): 2 s on 4 vCPUs (Intel Xeon).", "phonopy, phonon density of states from given force constants (20 atoms): 1 s on 4 vCPUs (Intel Xeon).", "phonopy, phonon dispersion from given force constants (20 atoms): 1 s on 4 vCPUs (Intel Xeon).", "Together these used 68 vCPU-hours."]}}